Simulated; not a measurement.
{"formula": "Y2IrAl3", "space_group": "P6_3/mmc", "property": "relaxed structure and formation energy", "method": {"name": "r²SCAN", "program": "dft", "known_error": "On alloys and other crystals with few anions or none in our tests, it missed measured formation enthalpies by 0.05 eV per atom and volumes by 1.5% on average. Its competing phases and elements may have used any of our builds. Put on one zero, their energies agreed within 0.13 meV per atom in nine of ten, but about one magnetic run in fifty ended in another state."}, "notes": ["A learned potential took the relaxation's first steps, and DFT finished it. No distortion of lower symmetry was looked for, except any that an order of spins or orbitals brings, so the crystal may be unstable against one.", "The values with spin–orbit coupling rest on a further run, with no atom moved and the spins started along c. All the others leave it out.", "The hull is built from a list of measured and predicted phases of these elements, in the same method. Most of those were relaxed by a learned potential and then loosely by DFT, which in a few left the potential's cell as it was.", "In our tests the cohesive energies of 22 transition metals missed by 0.4 eV per atom on average, and a compound carries its elements' errors in proportion.", "The states at the Fermi level are averaged over about 0.1 eV.", "The formation energy is relative to hcp Y (ferromagnetic in r²SCAN, unlike the real metal; the moments lower that metal by about 40 meV per Y atom), fcc Ir and fcc Al.", "Our list of phases has no other structure of this formula, so none was compared."], "caution": "Some of these results are doubtful; see the notes after them.", "structure": {"cell": {"a": 5.519, "c": 8.678}, "sites": [["Y", "4f", "1/3", "2/3", 0.0532], ["Ir", "2a", 0, 0, 0], ["Al", "6h", 0.8376, 0.6752, 0.25]], "relaxed_in": "r²SCAN", "before_relaxation": {"source": "a calculated one from the Open Quantum Materials Database", "space_group": "P6_3/mmc", "cell": {"a": 5.543, "c": 8.697}, "sites": [["Y", "4f", "1/3", "2/3", 0.0531], ["Ir", "2a", 0, 0, 0], ["Al", "6h", 0.8368, 0.6736, 0.25]]}}, "values": {"formation_energy_eV_per_atom": -0.832, "energy_above_hull_meV_per_atom": 0, "cohesive_energy_eV_per_atom": 5.19, "band_gap_eV": 0.0, "states_at_fermi_level_per_eV_per_atom": 0.32, "unenhanced_sommerfeld_coefficient_mJ_per_K2_per_mol_of_atoms": 0.76, "density_g_per_cm3": 6.54, "volume_Å3_per_atom": 19.08, "magnetic_order": "ferromagnetic", "kind_of_order_is_decided_in_this_method": true, "net_moment_μB_per_formula_unit": 0.4, "formation_energy_with_spin_orbit_eV_per_atom": -0.831, "band_gap_with_spin_orbit_eV": 0.0, "dimensions_of_bonding": 3, "is_polar": false, "nearest_neighbours_Å": {"Ir–Al": 2.67, "Y–Al": 3.1}, "neighbours": {"Y": "9 Al (3 at 3.10 and 6 at 3.25 Å), 3 Ir at 3.22 Å and 4 Y (3 at 3.32 and 1 at 3.42 Å)", "Ir": "6 Al at 2.67 Å and 6 Y at 3.22 Å [icosahedron]", "Al": "2 Ir at 2.67 Å, 4 Al (2 at 2.69 and 2 at 2.83 Å) and 6 Y (2 at 3.10 and 4 at 3.25 Å) [icosahedron]"}, "lowest_mixture_of_other_formulas": [{"formula": "Y6Ir5Al7", "space_group": "P6_3/mcm", "share_of_atoms": 0.6, "formation_energy_eV_per_atom": -0.984, "structure_is_by_analogy": true}, {"formula": "YAl2", "space_group": "Fd-3m", "share_of_atoms": 0.4, "formation_energy_eV_per_atom": -0.581, "structure_is_from": "the Materials Project"}], "energy_above_that_mixture_meV_per_atom": -9}, "notes_on_the_results": {"notes": ["The relaxed crystal is itself among the listed phases, one from OQMD.", "DFT often gives a metal weak moments that the real one lacks, so this one's may not be real.", "Its states at the Fermi level have no value with spin–orbit coupling, since the ground state and the further runs with it and without it don't all have the same net moment, which may or may not be the coupling's doing."]}, "run_times": {"relaxation_and_ground_state": ["The learned potential PET-MAD, first guess at the structure, which DFT may not use (12 atoms): 11 s on 4 vCPUs (Intel Xeon).", "r²SCAN single point, 9 runs (12 atoms): from 9 s (196 k-points, light settings) to 59 s (196 k-points, spin-polarised, light settings) on 4 vCPUs (AMD EPYC), summing to 4.1 min.", "r²SCAN single point, 3 runs (spin-polarised): from 11 s (12 atoms, 486 k-points) to 97 s (24 atoms, 96 k-points, light settings) on 16 vCPUs (AMD EPYC), summing to 2.1 min.", "r²SCAN relaxation, 2 runs (12 atoms): 7 s (486 k-points, 4 steps) and 16 s (245 k-points, spin-polarised, 5 steps) on 16 vCPUs (AMD EPYC).", "r²SCAN single point with band energies (12 atoms, 486 k-points, bands at 95 k-points, spin-polarised): 15 s on 16 vCPUs (AMD EPYC).", "r²SCAN single point with density of states, 2 runs (12 atoms, 108 k-points, 864-point k-mesh for the density of states, spin-polarised): 13 s each on 16 vCPUs (AMD EPYC).", "r²SCAN+SOC single point with density of states (12 atoms, 108 k-points, 864-point k-mesh for the density of states): 42 s on 16 vCPUs (AMD EPYC).", "Together these used 80 vCPU-minutes."]}}